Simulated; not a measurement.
{"formula": "C8H3F2MnO5", "space_group": "P2_1/c", "property": "electric field gradients and quadrupole couplings", "method": {"name": "r²SCAN+rVV10", "program": "dft", "known_error": "In our tests on 74 crystals, 83 quadrupole couplings of various elements lay typically 10% from the measured ones, and within 25% four times in five, though small ones can be far off."}, "notes": ["The gradients are for atoms at rest. Vzz is the tensor's principal value of largest size. A coupling is the size of eQVzz/h, for the isotope's tabulated quadrupole moment Q (Stone, IAEA, INDC(NDS)-0833, 2021). A site's number counts its element's sites in the structure's order.", "Our tests had no ²H. Where water or a CH₃, NH₃ or NH₄ group turns, a measured coupling is an average, and can be far smaller.", "The remaining notes are on the crystal's structure and ground state.", "In a crystal of molecules, the gap in r²SCAN+rVV10 was typically 35 to 45% narrower than by G₀W₀ in our tests."], "caution": "Some of these results are doubtful; see the notes after them.", "values": {"sites": {"Mn": {"Vzz_1e21_V_per_m2": -2.63, "asymmetry": 0.4, "Vzz_axis": "towards a neighbouring C", "isotope": "55Mn", "quadrupole_coupling_size_MHz": 21.0, "highest_NQR_line_MHz": 6.12}, "H1": {"Vzz_1e21_V_per_m2": 2.56, "asymmetry": 0.03, "isotope": "2H", "quadrupole_coupling_size_MHz": 0.177, "highest_NQR_line_MHz": 0.134}, "H2": {"Vzz_1e21_V_per_m2": 2.89, "asymmetry": 0.05, "isotope": "2H", "quadrupole_coupling_size_MHz": 0.2, "highest_NQR_line_MHz": 0.153}, "H3": {"Vzz_1e21_V_per_m2": 2.84, "asymmetry": 0.06, "isotope": "2H", "quadrupole_coupling_size_MHz": 0.196, "highest_NQR_line_MHz": 0.15}, "C1": {"Vzz_1e21_V_per_m2": -7.1, "asymmetry": 0.06}, "C2": {"Vzz_1e21_V_per_m2": -7.11, "asymmetry": 0.02}, "C3": {"Vzz_1e21_V_per_m2": -6.74, "asymmetry": 0.02}, "C4": {"Vzz_1e21_V_per_m2": -7.02, "asymmetry": 0.06}, "C5": {"Vzz_1e21_V_per_m2": -2.7, "asymmetry": 0.9}, "C6": {"Vzz_1e21_V_per_m2": -5.47, "asymmetry": 0.72}, "C7": {"Vzz_1e21_V_per_m2": 2.92, "asymmetry": 0.39}, "C8": {"Vzz_1e21_V_per_m2": -7.06, "asymmetry": 0.04}, "O1": {"Vzz_1e21_V_per_m2": -1.98, "asymmetry": 0.83, "isotope": "17O", "quadrupole_coupling_size_MHz": 1.23, "highest_NQR_line_MHz": 0.334}, "O2": {"Vzz_1e21_V_per_m2": -2.13, "asymmetry": 0.39, "isotope": "17O", "quadrupole_coupling_size_MHz": 1.32, "highest_NQR_line_MHz": 0.385}, "O3": {"Vzz_1e21_V_per_m2": -1.42, "asymmetry": 0.28, "isotope": "17O", "quadrupole_coupling_size_MHz": 0.88, "highest_NQR_line_MHz": 0.26}, "O4": {"Vzz_1e21_V_per_m2": -2.06, "asymmetry": 0.61, "isotope": "17O", "quadrupole_coupling_size_MHz": 1.27, "highest_NQR_line_MHz": 0.359}, "O5": {"Vzz_1e21_V_per_m2": -1.77, "asymmetry": 0.86, "isotope": "17O", "quadrupole_coupling_size_MHz": 1.09, "highest_NQR_line_MHz": 0.296}, "F1": {"Vzz_1e21_V_per_m2": 26.5, "asymmetry": 0.1}, "F2": {"Vzz_1e21_V_per_m2": 26.5, "asymmetry": 0.09}}}, "structure": {"cell": {"a": 9.446, "b": 7.515, "c": 13.098, "beta": 89.76}, "sites": [["Mn", "4e", 0.2205, 0.1887, 0.1229], ["H", "4e", 0.3178, 0.6066, 0.3114], ["H", "4e", 0.3417, 0.5671, 0.0386], ["H", "4e", 0.3712, 0.6961, 0.1555], ["C", "4e", 0.0502, 0.2335, 0.1875], ["C", "4e", 0.1555, 0.1803, 0.5137], ["C", "4e", 0.1637, 0.5176, 0.5637], ["C", "4e", 0.2874, 0.0657, 0.2349], ["C", "4e", 0.2905, 0.0632, 0.6785], ["C", "4e", 0.2966, 0.0317, 0.7905], ["C", "4e", 0.3358, 0.572, 0.1212], ["C", "4e", 0.4012, 0.1855, 0.0714], ["O", "4e", 0.0556, 0.7349, 0.7745], ["O", "4e", 0.1151, 0.0951, 0.4482], ["O", "4e", 0.1288, 0.6459, 0.524], ["O", "4e", 0.33, 0.5193, 0.8], ["O", "4e", 0.4842, 0.6891, 0.4562], ["F", "4e", 0.1735, 0.0814, 0.8396], ["F", "4e", 0.401, 0.1354, 0.8349]], "relaxed_in": "r²SCAN+rVV10", "starting_structure": "a measured one from the Crystallography Open Database"}, "ground_state": {"method": "r²SCAN+rVV10", "program": "dft", "energy_above_hull_meV_per_atom": 448, "magnetic_order": "none"}, "notes_on_the_results": {"notes": ["By Löwdin's projections, Mn's d orbitals hold 5.99 electrons, and dxy + dx²−y² − (dxz + dyz)/2 − dz² is −0.15, with z along the axis of Vzz. These counts move charge from anions to cations, so they compare only between sites with like neighbours, and to about 0.03 electron. A positive imbalance makes Vzz more positive, but uneven p orbitals, which aren't counted, often outweigh it.", "Where the asymmetry is near 1, Vzz's sign and axis say little.", "The remaining notes are on the crystal's structure and ground state.", "Its volume ends 9% smaller than in the measured structure from which it began. The calculation leaves out thermal and zero-point expansion."]}, "run_times": {"this_property": ["r²SCAN+rVV10 single point with electric field gradients (76 atoms, 48 k-points): 54 s on 16 vCPUs (Intel Xeon).", "r²SCAN+rVV10 single point (76 atoms, 48 k-points): 86 s on 16 vCPUs (Intel Xeon).", "Together these used 37 vCPU-minutes."]}}